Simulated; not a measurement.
{"formula": "HfZr3O8", "space_group": "P1", "property": "point defect", "of": {"defect": "interstitial O"}, "method": {"name": "r²SCAN supercell at one k-point, searched from several starting structures in PBEsol, relaxed in VASP, given its energies by single points in our DFT code, corrected for its size, and set against HSE06's band edges, with VASP's changes of energy in a larger supercell of 192 atoms", "program": "VASP 6.6.1 for the supercells' structures, with our DFT code for their energies, our DFT code for the band edges and the permittivity, and pydefect 0.10.1 for the correction", "known_error": "This sort of defect wasn't checked systematically, but donors' levels deeper than 0.1 eV were 0.4 eV from measured ones on average, and anion vacancies' 0.6 eV; formation energies were 0.5 eV off for Schottky and Frenkel pairs, nearly all in halides, and a like calculation of neutral oxygen vacancies was 0.8 eV off; those tests had no larger supercell. All those tests but the oxygen vacancies' had VASP's energies for the supercells, and not our DFT code's. The cells weren't relaxed again in our DFT code, which would usually change the energies only slightly. A capture's relaxation and emission peak are more sensitive to that."}, "notes": ["Charges from +2 to −2 were calculated, in a supercell of 96 atoms whose images lie 10.6 Å apart. There, at one mean-value k-point, away from Γ, VASP relaxed 83 defect structures with PBEsol, and then, with r²SCAN, the best at each charge that the defect held. A relaxation stops, often at its first step in the second functional, once it is predicted to gain under 4 meV more in the first or 8 meV in the second, and that gain is counted. One that runs out of steps may have up to 50 meV left. The size correction (after Kumagai and Oba) uses a static permittivity of 21 to 27 by axis.", "The remaining notes are on the crystal's structure and ground state.", "The gap in r²SCAN is typically 20 to 30% too narrow, by our tests."], "caution": "Some of these results are doubtful; see the notes after them.", "structure": {"cell": {"a": 5.062, "b": 5.088, "c": 5.276, "alpha": 89.92, "beta": 89.98, "gamma": 89.85}, "sites": [["Hf", "1a", 0, 0, 0], ["Zr", "1a", 0.0015, 0.4996, 0.5627], ["Zr", "1a", 0.534, 0.9992, 0.501], ["Zr", "1a", 0.5339, 0.4999, 0.0624], ["O", "1a", 0.1996, 0.8585, 0.6688], ["O", "1a", 0.2, 0.3551, 0.8999], ["O", "1a", 0.3337, 0.8597, 0.1672], ["O", "1a", 0.3392, 0.361, 0.4006], ["O", "1a", 0.732, 0.7508, 0.8025], ["O", "1a", 0.7329, 0.2495, 0.7626], ["O", "1a", 0.8059, 0.7519, 0.3005], ["O", "1a", 0.807, 0.2502, 0.261]], "relaxed_in": "r²SCAN", "starting_structure": "an ordered model of a disordered alloy, made by putting other elements into a structure from the Materials Project or the Crystallography Open Database and relaxing it with the learned potential PET-OMat"}, "values": {"host_band_gap_eV": 5.54, "stable_charges": null, "transition_levels": [{"charges": "+2/+1", "above_valence_band_eV": 0.82, "below_conduction_band_eV": 4.72}, {"charges": "+1/0", "above_valence_band_eV": 0.86, "below_conduction_band_eV": 4.68}, {"charges": "0/-2", "above_valence_band_eV": 2.21, "below_conduction_band_eV": 3.33}], "formation_energy_with_fermi_level_at_valence_band_top_eV": {"+2": 0.92, "+1": 1.74, "0": 2.59, "-1": 5.19, "-2": 7.01}, "formation_energy_with_fermi_level_in_mid_gap_eV": 1.47, "growth_for_these_energies": {"favours_the_defect": "most", "chemical_potentials_from_elements_at_0_K_eV": {"O": -1.1}, "in_equilibrium_with": ["the phases into which the crystal would decompose, in its place", "O₂ gas at 1000 K and 1 bar"]}, "opposite_growth": {"chemical_potentials_from_elements_at_0_K_eV": {"O": -5.42}, "in_equilibrium_with": ["the phases into which the crystal would decompose, in its place", "solid HfO₂ from the Materials Project", "solid ZrO (structure by analogy)"], "adds_to_formation_energy_eV": 4.31}, "unpaired_electrons": {"+2": 0, "+1": 1, "0": 0, "-2": 0}, "capture_of_a_carrier": {"charge_before": 0, "captures": "electron", "zero_phonon_line_eV": 2.94, "relaxation_energy_eV": null, "mean_phonon_energy_meV": null, "huang_rhys_factor": null, "classical_barrier_to_nonradiative_capture_eV": null, "emission_peak_if_radiative_eV": null, "emission_width_at_300_K_eV": null}}, "ground_state": {"method": "r²SCAN", "program": "our DFT code", "energy_above_hull_meV_per_atom": 18, "magnetic_order": "none"}, "notes_on_the_results": {"notes": ["Aligned by the mean electrostatic potential, HSE06's valence-band top lies 0.73 eV below r²SCAN's, and its conduction-band bottom 0.39 eV above r²SCAN's, whose gap is 4.42 eV with the supercell's settings. These values leave out spin–orbit coupling, which hardly changes the ground state's gap. Unless it is said below, a deep level stays put while those edges move, so its depth changes by that edge's shift.", "The formation energies and levels are from single points in our DFT code with r²SCAN, at the same k-point, on the structures that VASP relaxed: the perfect cell's and the defect's at charges of +2, +1, 0, −1 and −2. The elements' energies are our DFT code's too, as the chemical potentials are. The structures, the spins, the orbitals that decide which states count, the changes in the larger supercell and the relaxation that follows a capture are VASP's. So are r²SCAN's own gap and band edges above, and the energy by which the perfect crystal traps a carrier, which therefore compares only roughly with the energies here.", "With r²SCAN, VASP also relaxed the states that are stable or nearly so in a larger supercell, of 192 atoms whose images lie 14.3 Å apart, and corrected them likewise. That changed their energies by +0.11 eV at +2, 0.00 eV at +1, −0.04 eV at 0, −0.06 eV at −1 and +0.01 eV at −2. The results include those changes, while the structures, the relaxation that follows a capture and any other state's energy are the first cell's. Counting from the valence-band top, the first cell alone gave (+2/0) at 0.91 eV; (0/−2) at 2.19 eV.", "The level (0/−2) takes more than one electron at once (negative U), and there the charge −1 lies 0.39 eV higher.", "At a charge of −2, it has 3 Zr at 2.11 to 2.14 Å and 5 O at 2.28 to 2.48 Å, and one O atom has moved 0.9 Å away from it. At a charge of 0, it has 1 O at 1.49 Å, and one O atom has moved 0.8 Å away from it. At a charge of +1, with one unpaired electron and 61% of the atoms' spin on two O, it has 1 O at 1.39 Å, and one O atom has moved 0.7 Å away from it. At a charge of +2, it has 1 O at 1.51 Å, and one O atom has moved 1.2 Å away from it.", "These energies put the crystal 18 meV per atom above its competing phases of other formulas, which is within the functional's error, so it is taken as level with them, which narrows the chemical potentials' range or fixes them. From its element at 0 K, whatever else that would form, it costs 1.10 eV less.", "At a charge of 0 the defect can capture an electron from the conduction-band bottom, which frees 2.94 eV. The energy that the atoms then give to phonons is uncertain, since before they move the captured carrier may lie partly in a band, so it isn't given, and nor is what follows from it. Any error in HSE06's gap passes into these energies. This capture is at the level (0/−1), 2.60 eV above the valence-band top and 2.94 eV below the conduction-band bottom. That isn't among the levels above, since the state at a charge of −1 misses being stable by 0.39 eV where it comes nearest. In that state, with one unpaired electron and 79% of the atoms' spin on two O, it has 3 O at 2.02 to 2.40 Å, 2 Zr at 2.09 Å and 1 Hf at 2.28 Å, and one O atom has moved 0.9 Å away from it. The electron is taken from its band's edge, though by this method it first traps itself in this crystal, by 0.32 eV, which would lower the zero-phonon line by as much.", "A separate search, for the crystal's doping limits, found this defect lower in the first supercell, with a formation energy at the valence-band top of 12.20 eV at a charge of −3 (for a charged state, that is VASP's energy plus the two codes' difference in this study). So which charges are stable isn't settled, nor is any level or energy that this undercuts.", "These numbers aren't settled, and are only for information. The charges that came out stable are +2, +1, 0 and −2.", "O₂ is taken as no richer than at 1000 K and 1 bar, and all else is at 0 K. With the Fermi level less than 2.03 eV below the conduction-band bottom its energy is below zero, so it would form until it had pushed the Fermi level back.", "The charge +1 is stable by only 0.02 eV, which is within this method's error, so it may not be stable at all. Each charge's spin was chosen in PBEsol, at a k-point that splits degenerate levels, so a higher one may be the true one. Only its likeliest places were calculated, so a lower one may have been missed. Only the nearest neighbours are listed, so longer bonds may be left out. HSE06 often makes so wide a gap too narrow, by a few tenths of an eV or, in the widest, by over 2 eV, so levels may lie further from one edge or both than is given, and one just inside the true gap may be missed. The edges' error also passes into the formation energies of charged states, and of those with a shallow or localised carrier."]}, "run_times": {"this_property": ["Our DFT code, r²SCAN single point, 7 runs: from 7 s (12 atoms, 72 k-points) to 76 s (97 atoms, 1 k-point, spin-polarised, charged cell) on 4 vCPUs, summing to 5.3 min.", "Our DFT code, HSE06 single point with band energies (12 atoms, 36 k-points, bands at 8 k-points): 76 s on 16 vCPUs (AMD EPYC).", "Our DFT code, r²SCAN single point with band energies (12 atoms, 128 k-points, bands at 4 k-points): 14 s on 4 vCPUs (Intel Xeon 6975P-C).", "Our DFT code, r²SCAN DFPT Γ-point phonons, permittivity and Born charges with their ground state (12 atoms, 72 k-points, further k-points of its own for the field's response): 3.4 min on 4 vCPUs (Intel Xeon Platinum 8259CL).", "pydefect, finite-size charge corrections, 66 runs: 2 to 3 s each on 4 vCPUs, summing to 2.8 min.", "Its runs, timed or not, include those on the perfect crystal, and any on an element, but not those behind its hull of competing phases."]}}